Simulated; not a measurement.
{"material": "monolayer WS₂ on TaS₂", "family": "contacts to monolayer semiconductors", "design": {"channel": "WS2", "contact": "TaS2", "face": null}, "system": "monolayer WS₂ on TaS₂", "channel": "WS₂", "contact": "TaS₂", "contact_structure": "2H", "contact_face": "(0001)", "method": "One unstrained sheet on a slab of the contact, relaxed in r²SCAN+rVV10 by our DFT code, with 0.1 eV of Gaussian smearing, from a structure that the learned potential PET-MAD had chosen and relaxed. The free sheet's HSE06 band edges, with spin–orbit shifts from r²SCAN in VASP, are placed by the electrostatic potential at the sheet's innermost atoms. The values are the cells' weighted mean.", "check_against_measurements": {"summary": "Against published spectra of 18 monolayers on clean conductors (such as those of Bruix et al.), hole barriers were 0.20 eV off (root mean square, and 0.64 at worst), and the change from one channel to another 0.13 eV off, while three monolayer transistors' electron barriers (Xing et al. and Liu et al.) were 0.16 to 0.63 eV under the calculated ones. The change from one contact to another is much less sure: in those spectra it was 0.23 eV off, no better than predicting no change (0.20), and in devices, mostly of thicker flakes that were calculated as one sheet, it was 0.34 eV off against 0.42, a gain that rests on one laboratory's series, with only 5 of 14 large calculated changes measured at half their size or more. One more measured contact gave no result, as its relaxation didn't settle. A later comparison, with one spectrum each of MoSSe, WSSe, PtTe₂, phosphorene, arsenene and PbI₂ (such as that of Sakano et al.), was worse: their hole barriers were 0.38 eV off (0.73 for phosphorene), and a change of channel 0.41 eV, against 0.73 for predicting none. Beyond those, only the dichalcogenides of Mo and W, PtSe₂, InSe and GaSe were compared. The other properties, the metallic compounds and most of the other contacts weren't.", "properties": {"electron barrier": {"bar": "missed, with an error of 0.23 eV in a change of contact in spectra, against 0.20 for predicting no change, though it met the bar in devices and, over all the spectra, for a change of channel", "least_change_taken_as_resolved": "0.45 eV"}, "hole barrier": {"bar": "missed, with an error of 0.23 eV in a change of contact in spectra, against 0.20 for predicting no change, though it met the bar in devices and, over all the spectra, for a change of channel", "least_change_taken_as_resolved": "0.45 eV"}}, "failed": {"a barrier's change between two contacts, against spectra": "an error in a change of 0.23 eV, against a bar of 0.40 and 0.20 for predicting no change, though it beat that against devices"}}, "limits": "This is an ideal, clean and static contact to an undoped sheet, unlike a metal that is evaporated straight onto one. The free sheet's edges are moved rigidly, which leaves out the contact's screening of the gap and the mixing of their states. Barriers read from transistors can be far lower. Only pure Fe, Co and Ni have spin, and no charge density wave is looked for. The sheet can shift one thin slab's work function by up to about 0.3 eV.", "definitions": "The electron barrier is the sheet's conduction edge less the Fermi level, and the hole barrier the Fermi level less its valence edge. The spacing is between the two facing planes of atoms. The work of separation parts the two without letting either relax.", "free_sheet": {"structure": "2H", "lattice_A": [3.17, 3.17], "ionisation_energy_eV": 5.89, "electron_affinity_eV": 3.823}, "values": {"electron_barrier_eV": 1.977, "hole_barrier_eV": 0.089, "work_function_of_slab_underside_eV": 6.138, "vacuum_level_change_on_adding_sheet_eV": -0.33, "rigid_work_of_separation_J_per_m2": 0.299, "spacing_between_outer_planes_A": 3.311}, "cells": [{"contact_thickness": "2 layers", "contact_strains": [0.0027, 0.0027], "area_A2": 182.7, "weight": 1, "values": {"electron_barrier_eV": 1.977, "hole_barrier_eV": 0.089, "work_function_of_slab_underside_eV": 6.138, "vacuum_level_change_on_adding_sheet_eV": -0.33, "rigid_work_of_separation_J_per_m2": 0.299, "spacing_between_outer_planes_A": 3.311}, "largest_force_eV_per_A": 0.033, "structure_from_learned_potential": {"cell_A": [[-4.754, 13.725, 0.0], [-9.509, -10.98, 0.0], [0.0, 0.0, 29.786]], "symbols": ["W", "S", "S", "W", "S", "S", "W", "S", "S", "W", "S", "S", "W", "S", "S", "W", "S", "S", "W", "S", "S", "W", "S", "S", "W", "S", "S", "W", "S", "S", "W", "S", "S", "W", "S", "S", "W", "S", "S", "W", "S", "S", "W", "S", "S", "W", "S", "S", "W", "S", "S", "W", "S", "S", "W", "S", "S", "W", "S", "S", "W", "S", "S", "S", "S", "S", "S", "S", "S", "S", "S", "S", "S", "S", "S", "S", "S", "S", "S", "S", "S", "S", "Ta", "Ta", "Ta", "Ta", "Ta", "Ta", "Ta", "Ta", "Ta", "Ta", "Ta", "Ta", "Ta", "Ta", "Ta", "Ta", "Ta", "Ta", "Ta", "S", "S", "S", "S", "S", "S", "S", "S", "S", "S", "S", "S", "S", "S", "S", "S", "S", "S", "S", "S", "S", "S", "S", "S", "S", "S", "S", "S", "S", "S", "S", "S", "S", "S", "S", "S", "S", "S", "Ta", "Ta", "Ta", "Ta", "Ta", "Ta", "Ta", "Ta", "Ta", "Ta", "Ta", "Ta", "Ta", "Ta", "Ta", "Ta", "Ta", "Ta", "Ta", "S", "S", "S", "S", "S", "S", "S", "S", "S", "S", "S", "S", "S", "S", "S", "S", "S", "S", "S"], "positions_A": [[-20.478, -7.101, 21.222], [-20.476, -5.27, 22.783], [-20.472, -5.272, 19.656], [-22.059, -4.358, 21.22], [-22.06, -2.527, 22.783], [-22.06, -2.527, 19.656], [-23.644, -1.612, 21.221], [-23.646, 0.218, 22.785], [-23.645, 0.215, 19.657], [-25.23, 1.13, 21.222], [-25.229, 2.962, 22.784], [-25.225, 2.957, 19.662], [-18.891, -4.357, 21.22], [-18.893, -2.528, 22.784], [-18.892, -2.528, 19.658], [-20.477, -1.614, 21.221], [-20.477, 0.218, 22.785], [-20.475, 0.223, 19.669], [-22.064, 1.134, 21.222], [-22.062, 2.964, 22.785], [-22.058, 2.964, 19.658], [-23.645, 3.877, 21.221], [-23.647, 5.708, 22.784], [-23.649, 5.712, 19.661], [-17.307, -1.615, 21.223], [-17.305, 0.218, 22.785], [-17.304, 0.21, 19.662], [-18.889, 1.133, 21.224], [-18.89, 2.963, 22.786], [-18.885, 2.962, 19.66], [-20.476, 3.875, 21.223], [-20.477, 5.707, 22.786], [-20.478, 5.7, 19.661], [-22.061, 6.621, 21.222], [-22.06, 8.453, 22.785], [-22.051, 8.453, 19.666], [-15.722, 1.133, 21.221], [-15.722, 2.962, 22.785], [-15.725, 2.963, 19.66], [-17.306, 3.879, 21.223], [-17.307, 5.71, 22.785], [-17.307, 5.712, 19.661], [-18.893, 6.622, 21.222], [-18.89, 8.452, 22.785], [-18.89, 8.449, 19.659], [-20.473, 9.368, 21.224], [-20.476, 11.198, 22.786], [-20.475, 11.199, 19.659], [-12.55, 1.133, 21.222], [-12.552, 2.963, 22.785], [-12.55, 2.961, 19.658], [-14.138, 3.873, 21.223], [-14.136, 5.708, 22.784], [-14.136, 5.701, 19.668], [-15.722, 6.623, 21.222], [-15.721, 8.453, 22.784], [-15.716, 8.454, 19.659], [-17.307, 9.365, 21.221], [-17.307, 11.197, 22.785], [-17.312, 11.197, 19.666], [-18.894, 12.114, 21.224], [-18.891, 13.945, 22.785], [-18.885, 13.947, 19.662], [-9.392, -7.648, 16.321], [-6.39, -6.213, 16.334], [-9.143, -4.336, 16.335], [-11.886, -2.455, 16.33], [-6.138, -2.898, 16.324], [-8.893, -1.011, 16.341], [-11.652, 0.871, 16.336], [-3.137, -1.438, 16.337], [-5.896, 0.432, 16.342], [-8.636, 2.307, 16.338], [-11.395, 4.191, 16.338], [-0.132, -0.0, 16.34], [-2.883, 1.872, 16.338], [-5.635, 3.766, 16.338], [-8.404, 5.633, 16.328], [-2.641, 5.199, 16.337], [-5.388, 7.079, 16.341], [-8.141, 8.959, 16.336], [-5.144, 10.396, 16.335], [-8.308, -6.064, 14.774], [-5.305, -4.626, 14.776], [-8.062, -2.744, 14.782], [-10.811, -0.864, 14.784], [-5.057, -1.298, 14.784], [-7.809, 0.578, 14.783], [-10.562, 2.457, 14.787], [-2.053, 0.145, 14.782], [-4.807, 2.023, 14.792], [-7.558, 3.9, 14.786], [-10.315, 5.779, 14.776], [-8.559, -9.391, 14.782], [-1.807, 3.467, 14.781], [-4.556, 5.348, 14.781], [-7.309, 7.224, 14.785], [-11.062, -4.19, 14.781], [-4.306, 8.667, 14.785], [-7.059, 10.547, 14.783], [-13.567, 1.012, 14.784], [-9.395, -7.659, 13.227], [-6.39, -6.212, 13.225], [-9.145, -4.332, 13.228], [-11.896, -2.455, 13.231], [-6.14, -2.888, 13.228], [-8.894, -1.011, 13.233], [-11.646, 0.868, 13.233], [-3.139, -1.445, 13.232], [-5.889, 0.435, 13.236], [-8.644, 2.312, 13.234], [-11.396, 4.185, 13.231], [-0.135, -0.001, 13.232], [-2.892, 1.877, 13.234], [-5.64, 3.753, 13.235], [-8.39, 5.633, 13.23], [-2.638, 5.2, 13.23], [-5.391, 7.08, 13.233], [-8.14, 8.956, 13.23], [-5.14, 10.4, 13.233], [-10.092, -5.923, 10.106], [-7.09, -4.478, 10.106], [-9.842, -2.6, 10.106], [-12.595, -0.722, 10.106], [-6.84, -1.156, 10.106], [-9.592, 0.722, 10.106], [-12.345, 2.6, 10.106], [-3.837, 0.289, 10.106], [-6.589, 2.167, 10.106], [-9.342, 4.045, 10.106], [-7.34, -7.801, 10.106], [-0.834, 1.734, 10.106], [-3.587, 3.612, 10.106], [-6.339, 5.49, 10.106], [-9.092, 7.368, 10.106], [-3.336, 6.934, 10.106], [-6.089, 8.813, 10.106], [-4.087, -3.034, 10.106], [-5.839, 12.135, 10.106], [-8.174, -6.068, 8.56], [-5.171, -4.623, 8.56], [-7.924, -2.745, 8.56], [-10.676, -0.867, 8.56], [-4.921, -1.3, 8.56], [-7.674, 0.578, 8.56], [-10.426, 2.456, 8.56], [-1.918, 0.144, 8.56], [-4.671, 2.023, 8.56], [-7.423, 3.901, 8.56], [-10.176, 5.779, 8.56], [-8.424, -9.39, 8.56], [-1.668, 3.467, 8.56], [-4.421, 5.345, 8.56], [-7.173, 7.223, 8.56], [-10.927, -4.19, 8.56], [-4.17, 8.668, 8.56], [-6.923, 10.546, 8.56], [-13.429, 1.011, 8.56], [-10.092, -5.923, 7.0], [-7.09, -4.478, 7.0], [-9.842, -2.6, 7.0], [-12.595, -0.722, 7.0], [-6.84, -1.156, 7.0], [-9.592, 0.722, 7.0], [-12.345, 2.6, 7.0], [-3.837, 0.289, 7.0], [-6.589, 2.167, 7.0], [-9.342, 4.045, 7.0], [-7.34, -7.801, 7.0], [-0.834, 1.734, 7.0], [-3.587, 3.612, 7.0], [-6.339, 5.49, 7.0], [-9.092, 7.368, 7.0], [-3.336, 6.934, 7.0], [-6.089, 8.813, 7.0], [-4.087, -3.034, 7.0], [-5.839, 12.135, 7.0]]}, "structure_after_dft": {"cell_A": [[-4.754, 13.725, 0.0], [-9.509, -10.98, 0.0], [0.0, 0.0, 29.786]], "symbols": ["W", "S", "S", "W", "S", "S", "W", "S", "S", "W", "S", "S", "W", "S", "S", "W", "S", "S", "W", "S", "S", "W", "S", "S", "W", "S", "S", "W", "S", "S", "W", "S", "S", "W", "S", "S", "W", "S", "S", "W", "S", "S", "W", "S", "S", "W", "S", "S", "W", "S", "S", "W", "S", "S", "W", "S", "S", "W", "S", "S", "W", "S", "S", "S", "S", "S", "S", "S", "S", "S", "S", "S", "S", "S", "S", "S", "S", "S", "S", "S", "S", "S", "Ta", "Ta", "Ta", "Ta", "Ta", "Ta", "Ta", "Ta", "Ta", "Ta", "Ta", "Ta", "Ta", "Ta", "Ta", "Ta", "Ta", "Ta", "Ta", "S", "S", "S", "S", "S", "S", "S", "S", "S", "S", "S", "S", "S", "S", "S", "S", "S", "S", "S", "S", "S", "S", "S", "S", "S", "S", "S", "S", "S", "S", "S", "S", "S", "S", "S", "S", "S", "S", "Ta", "Ta", "Ta", "Ta", "Ta", "Ta", "Ta", "Ta", "Ta", "Ta", "Ta", "Ta", "Ta", "Ta", "Ta", "Ta", "Ta", "Ta", "Ta", "S", "S", "S", "S", "S", "S", "S", "S", "S", "S", "S", "S", "S", "S", "S", "S", "S", "S", "S"], "positions_A": [[-20.476, -7.1, 21.17], [-20.474, -5.27, 22.732], [-20.474, -5.271, 19.605], [-22.059, -4.358, 21.17], [-22.058, -2.528, 22.733], [-22.06, -2.528, 19.605], [-23.642, -1.612, 21.171], [-23.645, 0.217, 22.735], [-23.646, 0.216, 19.606], [-25.23, 1.129, 21.173], [-25.226, 2.961, 22.734], [-25.225, 2.956, 19.614], [-18.89, -4.356, 21.169], [-18.892, -2.528, 22.733], [-18.891, -2.526, 19.606], [-20.476, -1.612, 21.17], [-20.476, 0.219, 22.735], [-20.478, 0.224, 19.62], [-22.063, 1.136, 21.172], [-22.06, 2.965, 22.734], [-22.057, 2.965, 19.606], [-23.643, 3.879, 21.17], [-23.646, 5.709, 22.733], [-23.65, 5.712, 19.608], [-17.306, -1.614, 21.171], [-17.304, 0.216, 22.734], [-17.306, 0.211, 19.609], [-18.888, 1.132, 21.173], [-18.888, 2.963, 22.735], [-18.883, 2.962, 19.611], [-20.473, 3.876, 21.171], [-20.477, 5.706, 22.734], [-20.479, 5.702, 19.61], [-22.061, 6.622, 21.172], [-22.058, 8.454, 22.734], [-22.053, 8.454, 19.618], [-15.722, 1.133, 21.17], [-15.722, 2.962, 22.734], [-15.724, 2.964, 19.606], [-17.304, 3.881, 21.172], [-17.306, 5.71, 22.735], [-17.308, 5.714, 19.61], [-18.893, 6.622, 21.171], [-18.889, 8.452, 22.734], [-18.889, 8.449, 19.607], [-20.471, 9.369, 21.172], [-20.475, 11.198, 22.735], [-20.475, 11.2, 19.606], [-12.547, 1.134, 21.172], [-12.55, 2.963, 22.734], [-12.549, 2.961, 19.606], [-14.136, 3.874, 21.172], [-14.135, 5.706, 22.734], [-14.138, 5.702, 19.619], [-15.721, 6.625, 21.172], [-15.719, 8.454, 22.734], [-15.714, 8.456, 19.609], [-17.305, 9.366, 21.17], [-17.308, 11.196, 22.735], [-17.313, 11.198, 19.614], [-18.893, 12.116, 21.173], [-18.89, 13.946, 22.734], [-18.886, 13.949, 19.613], [-9.212, -7.636, 16.287], [-6.211, -6.203, 16.324], [-8.988, -4.331, 16.271], [-11.73, -2.432, 16.299], [-5.955, -2.911, 16.308], [-8.735, -1.014, 16.322], [-11.475, 0.855, 16.305], [-2.968, -1.441, 16.259], [-5.721, 0.454, 16.315], [-8.459, 2.316, 16.256], [-11.219, 4.191, 16.304], [0.033, -0.0, 16.319], [-2.73, 1.862, 16.32], [-5.443, 3.76, 16.308], [-8.254, 5.643, 16.284], [-2.467, 5.174, 16.278], [-5.219, 7.081, 16.344], [-7.978, 8.947, 16.299], [-4.947, 10.409, 16.279], [-8.094, -6.072, 14.744], [-5.144, -4.631, 14.745], [-7.848, -2.691, 14.752], [-10.625, -0.868, 14.746], [-4.966, -1.299, 14.749], [-7.613, 0.508, 14.744], [-10.437, 2.448, 14.747], [-1.854, 0.185, 14.743], [-4.631, 2.027, 14.755], [-7.339, 3.96, 14.748], [-10.184, 5.796, 14.744], [-8.402, -9.406, 14.75], [-1.614, 3.4, 14.748], [-4.423, 5.395, 14.746], [-7.079, 7.206, 14.751], [-10.945, -4.168, 14.748], [-4.166, 8.616, 14.747], [-6.87, 10.502, 14.746], [-13.371, 1.066, 14.745], [-9.216, -7.642, 13.199], [-6.211, -6.203, 13.173], [-8.986, -4.329, 13.233], [-11.735, -2.433, 13.194], [-5.96, -2.904, 13.182], [-8.735, -1.017, 13.18], [-11.47, 0.85, 13.186], [-2.971, -1.448, 13.236], [-5.711, 0.454, 13.188], [-8.465, 2.322, 13.241], [-11.222, 4.192, 13.198], [0.034, 0.002, 13.18], [-2.737, 1.871, 13.182], [-5.448, 3.75, 13.195], [-8.246, 5.644, 13.203], [-2.461, 5.175, 13.221], [-5.221, 7.081, 13.16], [-7.979, 8.943, 13.204], [-4.946, 10.414, 13.212], [-10.092, -5.923, 10.211], [-7.09, -4.478, 10.211], [-9.842, -2.6, 10.211], [-12.595, -0.722, 10.211], [-6.84, -1.156, 10.211], [-9.592, 0.722, 10.211], [-12.345, 2.6, 10.211], [-3.837, 0.289, 10.211], [-6.589, 2.167, 10.211], [-9.342, 4.045, 10.211], [-7.34, -7.801, 10.211], [-0.834, 1.734, 10.211], [-3.587, 3.612, 10.211], [-6.339, 5.49, 10.211], [-9.092, 7.368, 10.211], [-3.336, 6.934, 10.211], [-6.089, 8.813, 10.211], [-4.087, -3.034, 10.211], [-5.839, 12.135, 10.211], [-8.174, -6.068, 8.665], [-5.171, -4.623, 8.665], [-7.924, -2.745, 8.665], [-10.676, -0.867, 8.665], [-4.921, -1.3, 8.665], [-7.674, 0.578, 8.665], [-10.426, 2.456, 8.665], [-1.918, 0.144, 8.665], [-4.671, 2.023, 8.665], [-7.423, 3.901, 8.665], [-10.176, 5.779, 8.665], [-8.424, -9.39, 8.665], [-1.668, 3.467, 8.665], [-4.421, 5.345, 8.665], [-7.173, 7.223, 8.665], [-10.927, -4.19, 8.665], [-4.17, 8.668, 8.665], [-6.923, 10.546, 8.665], [-13.429, 1.011, 8.665], [-10.092, -5.923, 7.11], [-7.09, -4.478, 7.11], [-9.842, -2.6, 7.11], [-12.595, -0.722, 7.11], [-6.84, -1.156, 7.11], [-9.592, 0.722, 7.11], [-12.345, 2.6, 7.11], [-3.837, 0.289, 7.11], [-6.589, 2.167, 7.11], [-9.342, 4.045, 7.11], [-7.34, -7.801, 7.11], [-0.834, 1.734, 7.11], [-3.587, 3.612, 7.11], [-6.339, 5.49, 7.11], [-9.092, 7.368, 7.11], [-3.336, 6.934, 7.11], [-6.089, 8.813, 7.11], [-4.087, -3.034, 7.11], [-5.839, 12.135, 7.11]]}}], "notes_on_the_results": {"notes": ["the contact's top layer has distorted, by up to 0.08 Å, as in a charge density wave that fits this cell or by the sheet's pull, while the slab's bottom was held flat, so the barriers and the step in the vacuum level include any change that this makes in the contact"]}, "run_times": ["starting structure from the learned potential PET-MAD (177 atoms): 74 s on 16 vCPUs (AMD EPYC).", "r²SCAN+rVV10 relaxation in our DFT code (177 atoms): 2,522 s on 60 vCPUs (AMD EPYC).", "r²SCAN+rVV10 single point in our DFT code (177 atoms): 209 s on 60 vCPUs (AMD EPYC).", "r²SCAN+rVV10 single points on the whole and its two parts in our DFT code (177 atoms): 345 s on 60 vCPUs (AMD EPYC)."]}